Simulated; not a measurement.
{"formula": "Bi3In5S12", "space_group": "C2/m", "property": "point defect", "of": {"defect": "Bi on In's site", "site": ["In", "2c", 0, 0, 0.5]}, "method": {"name": "r²SCAN supercell at one k-point, searched from several starting structures in PBEsol, corrected for its size, and set against HSE06's band edges", "program": "VASP 6.6.1, with our DFT code for the band edges and the permittivity, and pydefect 0.10.1 for the correction"}, "notes": ["Only the nearest neighbours are listed, so longer bonds may be left out.", "The remaining notes are on the crystal's structure and ground state.", "With spin–orbit coupling a gap in r²SCAN is usually too narrow, so it needn't be nearer the real one than the gap without."], "caution": "Some of these results are doubtful; see the notes after them.", "structure": {"cell": {"a": 33.42, "b": 3.893, "c": 14.465, "beta": 90.37}, "sites": [["Bi", "4i", 0.1344, 0, 0.4855], ["Bi", "4i", 0.3228, 0, 0.7698], ["Bi", "4i", 0.447, 0, 0.2903], ["In", "2a", 0, 0, 0], ["In", "2c", 0, 0, 0.5], ["In", "4i", 0.0699, 0, 0.22], ["In", "4i", 0.2179, 0, 0.9161], ["In", "4i", 0.3264, 0, 0.2799], ["In", "4i", 0.4022, 0, 0.0058], ["S", "4i", 0.0057, 0, 0.3186], ["S", "4i", 0.0621, 0, 0.9013], ["S", "4i", 0.1144, 0, 0.6816], ["S", "4i", 0.1251, 0, 0.1028], ["S", "4i", 0.1931, 0, 0.3483], ["S", "4i", 0.2217, 0, 0.7372], ["S", "4i", 0.2277, 0, 0.0902], ["S", "4i", 0.3185, 0, 0.459], ["S", "4i", 0.3376, 0, 0.1016], ["S", "4i", 0.397, 0, 0.6897], ["S", "4i", 0.4473, 0, 0.473], ["S", "4i", 0.4661, 0, 0.8947]], "relaxed_in": "r²SCAN", "starting_structure": "a calculated one from the Materials Project"}, "values": {"host_band_gap_eV": 2.09, "stable_charges": [0], "further_charges_may_be_stable": true, "transition_levels": [], "formation_energy_with_fermi_level_at_valence_band_top_eV": {"0": 0.25}, "formation_energy_with_fermi_level_in_mid_gap_eV": 0.25, "growth_for_these_energies": {"favours_the_defect": "most", "chemical_potentials_from_elements_at_0_K_eV": {"Bi": -1.1, "In": -1.92}, "in_equilibrium_with": ["the phases into which the crystal would decompose, in its place", "solid In₂S₃ from the Materials Project", "solid BiInS₃ (structure by analogy)"]}}, "ground_state": {"method": "r²SCAN", "program": "our DFT code", "energy_above_hull_meV_per_atom": 10, "magnetic_order": "none"}, "notes_on_the_results": {"notes": ["Charges from +2 to 0 were calculated, in a supercell of 120 atoms whose images lie 11.7 Å apart. There, at one mean-value k-point, away from Γ, VASP relaxed twelve defect structures with PBEsol, and then, with r²SCAN, the best at each charge that the defect held. A relaxation stops, often at its first step in the second functional, once it is predicted to gain under 4 meV more in the first or 8 meV in the second, and that gain is counted. One that runs out of steps may have up to 50 meV left. The size correction (after Kumagai and Oba) uses a static permittivity of 28 to 63 by axis. Of three sites it is on the one that is lowest at a charge of +2, by 0.01 and 0.01 eV in PBEsol. Its other charges were started only there, and on another site its levels may differ. Of the ten sites that In has, only three were calculated.", "Aligned by the mean electrostatic potential, HSE06's valence-band top lies 0.33 eV below r²SCAN's, and its conduction-band bottom 0.12 eV above r²SCAN's, whose gap is 1.65 eV with the supercell's settings. These values leave out spin–orbit coupling, which narrows the ground state's gap by 0.12 eV. Unless it is said below, a deep level stays put while those edges move, so its depth changes by that edge's shift.", "The defect is neutral at every Fermi level, with no level in the gap.", "At a charge of 0, it has 6 S at 2.78 to 2.81 Å, where In had 6 S at 2.65 Å.", "These energies put the crystal 10 meV per atom above its competing phases of other formulas, which is within the functional's error, so it is taken as level with them, which narrows the chemical potentials' range or fixes them.", "No run was made at a negative charge, since the search stops where PBEsol shows no level of the defect's own for more electrons, so such a state isn't ruled out.", "The remaining notes are on the crystal's structure and ground state.", "The crystal's relaxation began in space group P1 with 40 atoms in the primitive cell, and ended within 0.03 Å of the higher symmetry of space group C2/m.", "The ground state's band edges weren't searched for again with spin–orbit coupling, so its gap with that may be too wide.", "Spin–orbit coupling narrows the gap in r²SCAN little, if at all. In our tests on such compounds of Pb, Bi or Po, that gap was typically 20 to 30% narrower than HSE06's, which may itself be too wide."], "on_the_method": {"known_error": "This sort of defect wasn't checked systematically, but donors' levels deeper than 0.1 eV were 0.4 eV from measured ones on average, and anion vacancies' 0.6 eV; formation energies were 0.5 eV off for Schottky and Frenkel pairs, nearly all in halides, and a like calculation of neutral oxygen vacancies was 0.8 eV off."}}, "run_times": {"this_property": ["Our DFT code, r²SCAN single point, 2 runs (40 atoms): 12 s (10 k-points) and 76 s (48 k-points) on 16 vCPUs (Intel Xeon).", "Our DFT code, HSE06 single point with band energies (40 atoms, 6 k-points, bands at 4 k-points): 5.5 min on 32 vCPUs (Intel Xeon).", "Our DFT code, r²SCAN single point with band energies (40 atoms, 20 k-points, bands at 4 k-points): 17 s on 16 vCPUs (AMD EPYC).", "Our DFT code, r²SCAN DFPT Γ-point phonons, permittivity and Born charges with their ground state (40 atoms, 20 k-points, further k-points of its own for the field's response): 21 min on 16 vCPUs (Intel Xeon).", "Our DFT code, r²SCAN DFPT Γ-point phonons with their ground state (40 atoms, 64 k-points): 74 min on 16 vCPUs (Intel Xeon).", "pydefect, finite-size charge corrections, 7 runs: 2 to 5 s each on 4 vCPUs (AMD EPYC), summing to 21 s.", "Its runs, timed or not, include those on the perfect crystal, and any on an element, but not those behind its hull of competing phases."]}}